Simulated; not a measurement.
{"film": "amorphous SnO₂", "guest": "Tl", "method": "Plane-wave PAW DFT in our DFT code, at Γ, in fixed periodic cells with one added atom of the guest. Many starts were proposed by a learned potential, and r²SCAN found every structure here, with a cutoff of 330 eV, coarse grids and a held total spin. Energies are single points at those structures, with a free spin and the program's search for lower electronic states, in r²SCAN, r²SCAN+rVV10 and PBEsol at 570 eV, and in HSE06 and DD-PBE0 at 510 eV. (The cutoffs are smooth, and the program's warnings quote their upper ends, 10% higher.) Another method may prefer another site, spin or path than r²SCAN's. DD-PBE0 is PBE0 with 1/ε∞ of exact exchange, here 0.23. A full shell with a wide gap was tested for a magnetic state only in r²SCAN. There is no spin–orbit coupling, and no thermal or zero-point term. A cell's highest filled and lowest empty Kohn–Sham levels are given where they lie at the guest, shifted for its images, which can put them outside the gap.", "cells": "The film is modelled by 6 periodic cells, with no surface, which were chosen from 8 for a low energy and a wide gap. First the learned potential PET-MAD-S 1.6 quenched them from the melt at a median rate of about 60 K/ps, with springs to keep hot anions from pairing. r²SCAN, in an earlier build of our DFT code, then aged each by keeping whichever of over 100 local disturbances lowered it, and r²SCAN+rVV10 relaxed it to zero stress. This record uses 2 of them.", "check_against_measurements": "We found no measured energy of solution or charge level to check these against. Ten ions' bonds in silica, two silicate glasses and As₂Se₃ were a mean of 3.7% from those in X-ray absorption, and mostly too long, which missed our mark of 3%. The measured ions have compensating charges nearby, which these lack, and six are in a glass of another composition.", "known_errors": "Cells scatter by a median 0.14 eV, and in 10 trials another seed's first search moved the stablest energy by a mean of 0.15 eV (each about 6% of a typical one), and at worst by 0.65 eV. In cells four times as large, 9 energies at charge +1 moved by a mean of 0.02 eV (about 1%), 16 at +2 by 0.10 eV (2%), and 10 at higher charges by 0.25 eV (5%), and at worst by 0.53 eV. About a tenth of charged sites have a potential that is centred away from the guest, and can be further off. VASP's r²SCAN, at the same structures, differed from 21 energies of solution by a mean of 0.04 eV (1.5%). A search twice as hard found a site over 0.1 eV lower for 16 of 81 charges, and ended that much higher for 3. Real films have rarer and deeper sites, and other defects, than a few small cells do, and their density may differ.", "film_alone": {"atoms_in_a_cell": {"O": 70, "Sn": 35}, "density_g_per_cm3": 6.86, "r²SCAN_permittivity_at_Γ_as_a_median_of_three_cells": {"static": 14.66, "optical": 4.26}, "gap_at_Γ_eV": {"r²SCAN": 1.22, "r²SCAN+rVV10": 1.19, "PBEsol": 0.62, "HSE06": 2.26, "DD-PBE0": 2.8}}, "definitions": "An energy of solution is that of moving one atom from its own crystal (hcp Tl, relaxed in each semilocal method on a dense mesh), or from the vacuum, to the lowest site found in a cell. Any electrons go to or from the middle of that method's gap. A real contact sets another Fermi level, and each eV higher adds the charge × 1 eV, so a negative energy needn't mean that the metal dissolves. A charge is the whole cell's, and needn't be the guest's oxidation state. Its images are corrected by Kumagai and Oba's scheme. Charges from 0 to +3 were tried. A learned potential relaxed over 100 starts in a cell, in its voids and its bonds, and at each charge r²SCAN relaxed the lowest few and some others. In cell 1 r²SCAN also started from low sites found there for La, Fe and Au. In cell 2 r²SCAN also started from low sites found there for Au, Ni and Co. The guest replaces no atom, so a slow reaction with the film could end lower. A charge has values only if r²SCAN leaves no loose electron, hole or spin in the film in at least half of the cells, though the film's own bonds may take up or give a pair of electrons. A level under 0 or over the gap lies in a band. Two of the film's atoms count as bonded up to 0.33 Å over their covalent radii's sum, unless both are Si, Ge, B or P and they share two or more N, O or C neighbours. A bond is listed as broken or made only if their distance also changes by over 0.5 Å, and a metal's contacts with metals, Si or Ge aren't listed.", "stablest_charge_at_mid-gap": {"r²SCAN": "+3", "r²SCAN+rVV10": "+3", "PBEsol": "+3", "HSE06": "+3", "DD-PBE0": "+3"}, "its_mean_energy_of_solution_eV": {"from_its_crystal": {"r²SCAN": -2.69, "r²SCAN+rVV10": -2.96, "PBEsol": -2.62}, "from_the_free_atom": {"r²SCAN": -4.77, "r²SCAN+rVV10": -5.31, "PBEsol": -5.01, "HSE06": -5.63, "DD-PBE0": -5.58}}, "references'_moments_μB": {"the_free_atom": 1.0}, "methods_agree_on": {"the_sign_from_its_crystal": true, "the_sign_from_the_free_atom": true}, "by_charge": {"+3": {"mean_from_its_crystal_eV": {"r²SCAN": -2.69, "r²SCAN+rVV10": -2.96, "PBEsol": -2.62}, "mean_from_the_free_atom_eV": {"r²SCAN": -4.77, "r²SCAN+rVV10": -5.31, "PBEsol": -5.01, "HSE06": -5.63, "DD-PBE0": -5.58}, "r²SCAN_lowest_sites": {"cell 1": {"from_its_crystal_eV": -2.22, "charge_correction_in_that_eV": 0.8, "film's_bonds_changed": {"broken": {"Sn–O": 17}, "made": {"Sn–O": 17}}, "neighbours_Å": "O 2.07, O 2.21, O 2.24, O 2.28, O 2.54", "guest's_Bader_charge_e": 1.62, "cell's_moment_μB": 0, "atoms_within_3.6_Å_of_the_guest_xyz": "O -0.03 2.06 0.26; O 0.59 -2.12 0.24; O -1.51 -1.17 -1.16; O 2.12 -0.06 -0.84; O 0.47 0.25 2.48; O -0.26 0.47 -2.87; O -2.90 -0.19 1.18; Sn 1.26 2.10 2.01; Sn 2.11 -2.07 -1.22; Sn -2.51 -2.01 0.33; O -2.55 1.49 -1.36; Sn -0.82 -1.52 -3.08"}, "cell 2": {"from_its_crystal_eV": -3.15, "charge_correction_in_that_eV": 0.83, "film's_bonds_changed": {"broken": {"Sn–O": 25}, "made": {"Sn–O": 18}}, "neighbours_Å": "O 2.10, O 2.19, O 2.19, O 2.21, O 2.36, O 2.50", "guest's_Bader_charge_e": 1.71, "cell's_moment_μB": 0, "atoms_within_3.6_Å_of_the_guest_xyz": "O -0.83 -0.95 -1.68; O -1.25 1.61 -0.81; O 2.07 -0.71 0.05; O 0.38 -0.64 2.08; O -2.00 -0.57 1.11; O 1.00 2.00 1.12; O 1.72 0.38 -2.42; O -1.31 2.01 2.13; Sn -0.74 3.11 0.45; Sn 0.44 1.22 2.98; Sn 2.13 -1.66 1.85; Sn 0.32 -0.80 -3.35; O 0.72 3.27 -1.03; Sn -2.77 -1.37 -1.67; Sn -1.66 -2.31 2.18"}}}}, "charges_with_no_value": {"0": "In r²SCAN an electron lies in the film, away from the guest, in most or all of the cells.", "+1": "In r²SCAN an electron lies in the film, away from the guest, in most or all of the cells.", "+2": "In r²SCAN an electron lies in the film, away from the guest, in most or all of the cells."}, "doubts": ["Some of these results are doubtful; see the notes after them."], "notes_on_the_results": {"doubts": ["The search found the cell lower at mid-gap at charge +2, which has no value.", "At charge +3 in cell 1, in r²SCAN+rVV10 and PBEsol, an electron lies in the film, away from the guest.", "At charge +3 in cell 1, the film ends 0.16 eV lower in r²SCAN once the guest is taken out again, and that gain isn't counted.", "At charge +3, the cells' sites rank quite differently in HSE06 than in r²SCAN, so the mean there is probably too high, and its levels unsure."]}, "run_times": ["the guest's starting places, by geometry alone, 2 runs: 4 to 12 s each on 4 vCPUs (AMD EPYC 9755).", "relaxations with a learned potential, and not DFT, 16 runs (106 atoms): 3 to 16 s each on one shared H100.", "relaxations at each charge, in r²SCAN at the searches' cutoff, in our DFT code, 2 runs (106 atoms): 31 to 50 s each on one H100.", "relaxations at each charge, in r²SCAN at the searches' cutoff, in our DFT code, 5 runs (106 atoms): 2 to 264 s each on 4 vCPUs (AMD EPYC 9755).", "single points in r²SCAN, then r²SCAN+rVV10, then PBEsol, with the search for lower states, in our DFT code, 4 runs (105 to 106 atoms): 126 to 190 s each on 8 vCPUs (AMD EPYC, AMD EPYC 9755).", "single points in HSE06, then DD-PBE0, with the search for lower states, in our DFT code, 2 runs (105 atoms): 25 to 34 s each on one H200.", "relaxations of the film with the guest taken out, in r²SCAN at the searches' cutoff, in our DFT code, 3 runs (105 atoms): 95 to 246 s each on 4 vCPUs (AMD EPYC 9755).", "single points in r²SCAN, with the search for lower states, in our DFT code, 3 runs (105 atoms): 50 to 120 s each on 8 vCPUs (AMD EPYC 9755).", "single points in HSE06, then DD-PBE0, with the search for lower states, in our DFT code, 2 runs (106 atoms): 35 to 43 s each on one H100.", "the free atom in r²SCAN, in our DFT code (1 atoms): 1,729 s on 8 vCPUs (Intel Xeon).", "the free atom in r²SCAN+rVV10, in our DFT code (1 atoms): 663 s on 8 vCPUs (AMD EPYC).", "the free atom in PBEsol, in our DFT code (1 atoms): 1,357 s on 8 vCPUs (Intel Xeon).", "the free atom in HSE06, in our DFT code (1 atoms): 475 s on 8 vCPUs (Intel Xeon).", "the free atom in DD-PBE0, in our DFT code (1 atoms): 306 s on 8 vCPUs (AMD EPYC 9755).", "the guest's own crystal, relaxed in r²SCAN, in our DFT code (2 atoms): 27 s on 8 vCPUs (AMD EPYC).", "the guest's own crystal, relaxed in r²SCAN+rVV10, in our DFT code (2 atoms): 35 s on 8 vCPUs (Intel Xeon).", "the guest's own crystal, relaxed in PBEsol, in our DFT code (2 atoms): 21 s on 8 vCPUs (Intel Xeon)."]}